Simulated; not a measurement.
{"formula": "Sr2AlRuO6", "space_group": "Fm-3m", "property": "refractive index and optical absorption", "method": {"name": "r²SCAN by independent particles, moved to HSE06's gap, without excitons, local fields, phonons or spin–orbit coupling", "program": "dft", "known_error": "We have no test on magnets, and in our tests on 54 other crystals with direct gaps over 1.2 eV, it missed the refractive index measured below the gap by 3% on average."}, "notes": ["The onsets share the error of HSE06's gap. In our one test on a magnet of a 4d or 5d metal HSE06's gap was about 2 eV wider than the measured one, and in 44 magnetic insulators of 3d metals it missed by 0.7 eV on average.", "The remaining notes are on the crystal's structure and ground state.", "r²SCAN can choose the wrong magnetic order, or give one to a crystal that really has none."], "caution": "Some of these results are doubtful; see the notes after them.", "values": {"refractive_index_at_long_wavelengths": 2.37, "electronic_permittivity": 5.63, "refractive_index_at_589_nm": 2.67, "abbe_number": null, "onset_of_direct_absorption_at_1_per_μm_eV": 2.64, "onset_above_band_gap_eV": 0.78, "onset_of_direct_absorption_at_10_per_μm_eV": 2.76, "direct_absorption_at_589_nm_per_μm": 0.017, "efficiency_of_an_ideal_solar_cell_0.5_μm_thick_by_direct_absorption_percent": 8.9}, "structure": {"cell": {"a": 7.695}, "sites": [["Sr", "8c", 0.25, 0.25, 0.25], ["Al", "4a", 0, 0, 0], ["Ru", "4b", 0.5, 0.5, 0.5], ["O", "24e", 0.2471, 0, 0]], "relaxed_in": "r²SCAN", "starting_structure": "a calculated one from the Alexandria database"}, "ground_state": {"method": "r²SCAN", "program": "dft", "energy_above_hull_meV_per_atom": 0, "magnetic_order": "antiferromagnetic"}, "notes_on_the_results": {"notes": ["Every transition is moved up by 1.16 eV, which makes the least direct gap 2.10 eV, as in HSE06. The band gap in HSE06 is 1.87 eV, and without phonons nothing is absorbed between the two.", "The transition across r²SCAN's least direct gap is forbidden or nearly so: its Kane energy 2|p|²/m is under 0.01 eV. The first transition at that point whose mean Kane energy is 1 eV or more lies 1.36 eV higher.", "Direct absorption that is under 1 per μm, but can still matter in a thick piece, begins at the least direct gap of 2.10 eV.", "Some polarisation reaches 1 per μm at 2.57 eV, and at 2.72 eV all of them do, a spread of 0.15 eV.", "Up to 9 eV, the mean ε₂, smoothed, has peaks of 10 at 2.9 eV, 6.0 at 3.9 eV, 3.0 at 6.3 eV and 3.7 at 7.9 eV.", "Light of 589 nm lies above the direct gap, so the index there is the real part of a complex one, which we haven't tested and which can change fast with the wavelength. The mean index rises by 0.5066 from 656 to 486 nm, for an Abbe number of 3.3, which doesn't count, since the crystal absorbs at or near those wavelengths.", "Sunlight (AM1.5G) offers 17.8 mA/cm² above the band gap of 1.87 eV, of which a film 500 nm thick on a mirror, with no reflection at its front, absorbs 6.3 by direct transitions. With only the radiative loss of a perfect absorber with that gap, a film's efficiency would be 8.9%. That is as uncertain as the absorption near the edge.", "The shift exceeds the gap that it corrects, so the strength of the absorption near the edge is uncertain. Where that absorption is strong, the index is uncertain too, even at long wavelengths. In a magnet one shift for all transitions is crude, and those within an ion's own shell, which colour many such crystals, are missing. Its magnetic order, with its orbitals, has less symmetry than the given structure, and so adds to any difference between polarisations. Domains, or warmth, would average that part out.", "The order of its spins splits polarisations that the given structure makes alike, so the spread of the onsets is unsure, and the birefringence may owe something to that order.", "HSE06 can hold up moments and open a false gap in a compound of a 4d or 5d metal that is really a metal, as many ruthenates and molybdates are.", "The remaining notes are on the crystal's structure and ground state.", "Without a U, the gap in r²SCAN of a compound with moments on an open d shell can be several times too narrow.", "The ground state leaves out spin–orbit coupling, which is strong on Ru, and can change or remove the moments, and with them the order and any gap."]}, "run_times": {"this_property": ["HSE06 single point with band energies (20 atoms, 32 k-points, bands at 2 k-points, spin-polarised): 26 s on 16 vCPUs (AMD EPYC).", "r²SCAN single point with independent-particle optics, 2 runs (20 atoms, 245 k-points, spin-polarised): 14 s (1 k-point for the optics, 56 empty bands) and 3.5 min (83 empty bands) on 16 vCPUs (AMD EPYC).", "Together these used 67 vCPU-minutes."]}}